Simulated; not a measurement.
{"formula": "NbPd8Zn2", "space_group": "C2/m", "property": "optical response and colour of a metal", "method": {"name": "r²SCAN", "program": "dft", "known_error": "In our tests on 21 metals, its reflectance near 633 nm missed the measured one by 4 percentage points in the median, but by 19 to 28 in copper, TiN and AuAl₂, and in an earlier test by 38 in VN."}, "notes": ["The spectrum is that of independent particles, without local fields or spin–orbit coupling. The free electrons' damping isn't calculated, but taken as 0.1 eV. The transitions between bands are smeared by 0.1 eV, and their lifetimes, which would smooth peaks and dips, are left out.", "A reflectance is a flat surface's at normal incidence, and the colour is that of its mirror reflection in daylight. They and ε are means over polarisations. The film is free-standing and has that mean ε, and the sunlight is AM1.5G. The sphere is far smaller than the wavelength, and a value for a range is a mean over photon energy.", "The lowest plasmon is taken as the first energy at which ε₁ rises through zero with an ε₂ under 2, or under 5 if that zero is sharp."], "values": {"unscreened_plasma_energy_of_free_electrons_eV": 3.27, "least_unscreened_plasma_energy_over_polarisations_eV": 2.87, "polarisation_of_plasmon_and_onset": "in the direction in which the crystal conducts best", "lowest_plasmon_eV": null, "interband_onset_eV": null, "reflectance_percent": {"450 nm": 64, "550 nm": 65, "633 nm": 63, "650 nm": 63}, "permittivity_at_633_nm": {"ε1": -1.9, "ε2": 35}, "interband_ε2": {"0.5 eV": 86, "0.75 eV": 49, "1 eV": 47, "1.25 eV": 38, "1.5 eV": 35, "2 eV": 35, "3 eV": 16, "5 eV": 5.8}, "plasmonic_quality_−ε1/ε2_at_633_nm": 0.05, "colour_CIELAB": {"L*": 84, "a*": -2, "b*": 1, "C*": 2}, "sunlight_absorbed_by_an_opaque_piece_percent": 36, "daylight_through_a_10_nm_film_percent": 13, "width_of_hyperbolic_range_eV": 0.0, "absorption_of_a_small_sphere_in_water_um2_per_um3": {"400 to 700 nm": 11, "700 to 1350 nm": 3.6}, "mean_interband_ε2_from_800_to_2500_nm": 47}, "structure": {"cell": {"a": 13.869, "b": 3.98, "c": 6.19, "beta": 107.62}, "sites": [["Nb", "2a", 0, 0, 0], ["Pd", "4i", 0.0991, 0, 0.4574], ["Pd", "4i", 0.1807, 0, 0.9238], ["Pd", "4i", 0.3591, 0, 0.8077], ["Pd", "4i", 0.4568, 0, 0.2703], ["Zn", "4i", 0.2789, 0, 0.3549]], "relaxed_in": "r²SCAN", "starting_structure": "a calculated one from the Alexandria database"}, "ground_state": {"method": "r²SCAN", "program": "dft", "energy_above_hull_meV_per_atom": 63, "magnetic_order": "none"}, "notes_on_the_results": {"notes": ["The free electrons' plasma energy is 3.27 eV (3.6 nearly perpendicular to the ab plane, 3.3 at 6° from a and 2.9 along b). The plasmon is given for light polarised in the direction in which the crystal conducts best. That polarisation's ε₁ first rises through zero at 1.32 eV, but with an ε₂ of 34 that is too damped to count as a plasmon. That polarisation has no plasmon up to 24 eV.", "For light polarised in the direction in which the crystal conducts best, the ε₂ of the transitions between bands is already over 1 at 0.3 eV, the lowest energy that is looked at, so no onset is given.", "At 633 nm, by axis, ε is −5.2 + 31i along b, −1.4 + 38i at 43° from c and 0.92 + 36i at 25° from a.", "The absorption of a small sphere of it in water has no strong, clear peak between 0.5 and 5 eV, but rises to 90 μm² per μm³ by 5 eV. The sphere's plasmon needs ε₁ near −3.5 and a small ε₂.", "From 0.69 eV to 1.45 eV, ε₁ is negative for one polarisation and positive for another, and that is the widest of several such stretches. But to count as hyperbolic it has to be larger in size than ε₂ in both, and no such range is 0.05 eV wide. Within that stretch it comes nearest at 0.84 eV, where ε is −14 + 53i at 18° from c and 11 + 51i along b."]}, "run_times": {"this_property": ["r²SCAN single point with independent-particle optics (11 atoms, 432 k-points, 187 bands, k·p interpolation between the k-points): 2.6 min on 16 vCPUs (Intel Xeon)."]}}